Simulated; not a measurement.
{"film": "amorphous In–Ga–Zn oxide (In:Ga:Zn = 3:1:1)", "defect": "one added H", "method": "Plane-wave PAW DFT in VASP 6.6.1, with the potentials In_d, Ga_d_GW, Zn, O and H, at 450 eV, in a periodic amorphous cell of about 72 metal atoms, made self-consistent at the one k-point (¼, ¼, ¼). Each run begins with a rough one in PBEsol, which in a charged cell gives a BRMIX warning, as it starts from neutral atoms. Every run is a single point at a structure that r²SCAN relaxed in our DFT code, in a cell that a learned potential had quenched. A defect's structure is a minimum from a search about one site. It needn't be the lowest there, nor its charge the stable one. The cell has one defect for about 100 O, and a uniform background cancels any charge. Its O are matched to the perfect film's by the least movement, which also names any vacant site, and a distance from the defect is from the nearest of that site and its H. r²SCAN and LAK are meta-GGAs, and HSE06 is a screened hybrid. A shift is a core electron's binding energy, as XPS sees it, less its element's mean in the perfect cell. An initial-state shift has no hole, and is that of the depth of r²SCAN's 1s level, for the metals too. A shift with the hole comes from the cost in total energy of taking an electron from one atom's O 1s, In 3d, Ga 2p or Zn 2p shell and out of the cell, while the valence electrons relax, without spin, and the atoms and the other core electrons are held. That cost less the 1s level's depth is set against its mean over eight O, or two atoms of that metal, drawn at random from the perfect cell, and the difference is added to the initial-state shift. A defect's cell is aligned with the perfect one on the levels of the half of the atoms that lie furthest from the defect. The atoms described are any hydroxyl's O, the nearest metal to any H on metal and, where electrons are trapped, the nearby metal or pair of metals whose spheres gain most s electrons in r²SCAN. Beside an H, those must also match the metals that hold the electrons in our DFT code. If that leaves no O or no metal, the most changed one is added, which is that within 4 Å whose 1s level the defect moves most, up or down. In, Ga and Zn count as bonded to O within 2.65, 2.35 and 2.5 Å, and to H within 2.45, 2.2 and 2.25, and H to O within 1.3.", "film's_making": "The film is modelled by 8 cubic, periodic and stoichiometric cells of 168 atoms, with no surface and no hydrogen of their own. A learned potential cooled each from a melt, at 10 K/ps from 1,900 to 700 K, at no pressure. r²SCAN relaxed the cells to zero pressure, though a cube keeps a shear stress of about 1 GPa, and aged them: it put a vacancy (neutral, and +2) or a proton at each O, or a hydride beside each metal atom, relaxed, undid that and relaxed again, and kept any form that was over 0.04 eV lower with no O–O or metal–metal bond. A wider search can still find lower ones. A sputtered or ALD film isn't made so, and its structure may differ.", "known_errors": "An initial-state shift can have the wrong sign beside a defect: in our first 450 or so defects, r²SCAN's hole added 0.4 to 1.0 eV at a hydroxyl, and took 0.3 to 1.0 eV from a metal with trapped electrons, 0.2 ± 0.1 from a hydride's metal and 0.1 ± 0.2 from an O beside a vacancy. Beside a charged defect that was alone, with no free carriers, the shifts would be roughly 0.2 eV higher for each positive charge and lower for each negative one, which can be 100% of them, and that isn't added. The few drawn atoms leave the zero of the shifts with a hole unsure by about 0.04 eV, or 8% of a shift of 0.5 eV. In five defects' cells, a cutoff of 600 eV or four k-points moved r²SCAN's shifts by at most 0.01 eV, or 2% of their mean size. Between gases, such shifts were within about 5% of those of PySCF with all electrons, though each metal had only two or three gases. No larger cell was tried, and no second code has repeated a film.", "lab_check": "Against hydroxyls' measured O 1s shifts in eight crystalline hydroxides and oxyhydroxides, r²SCAN's were 14% (0.16 eV) off on average, mostly too small, which passes our bar of 25%. LAK's and HSE06's were 12% off. In amorphous InGaZnO₄, ZnGa₂O₄ and ZnAl₂O₄, seven separations of O 1s from a metal's line, less the same in that metal's own oxide, were 92% (0.23 eV) off in r²SCAN, which misses that bar, though the sources themselves scatter by 0.1 to 0.3 eV. The shifts of metal–metal bonds in GaSe and InSe had the right sign and were 33% too small, but are too few for a test. No shift at a vacancy or a hydride was checked.", "series": "XPS shifts: added H atoms in amorphous In–Ga–Zn oxide (In:Ga:Zn = 3:1:1)", "cell": {"name": "cell 5, site 99", "atoms_with_no_defect": "In42 Ga14 Zn14 O98", "side_Å": 13.07, "film's_density_g/cm³": 6.27}, "charge": "−1", "hydrogen_is": "H on metal", "atoms_within_4_Å_of_the_defect_or_described_below,_by_their_numbers_in_this_cell,_xyz_in_Å": "H 168: 0.00 0.00 0.00; In 39: 1.12 0.60 1.40; In 4: 0.58 -2.09 -0.37; O 111: 2.07 -1.22 0.79; O 150: 0.40 -1.19 -2.34; Ga 46: -2.51 0.23 -1.15; O 141: -1.38 1.44 -1.96; O 101: -0.20 2.35 1.59; Zn 69: -2.06 -0.72 1.85; O 97: -0.52 -0.06 2.87; O 131: -1.16 -2.38 1.24; O 154: -2.76 0.79 0.64; In 38: 0.45 0.83 -2.79; O 119: -2.49 -1.60 -1.28; Zn 62: -1.99 2.65 0.84; O 112: 2.03 1.99 -2.19; O 137: 2.43 2.36 1.22; Zn 67: -0.90 1.82 3.33; O 152: 1.99 0.59 3.35; O 143: -0.58 -3.65 -1.48", "about_this_form": ["This form came from a search for H on metal, which usually isn't the lowest at this charge: in r²SCAN a hydroxyl beside a metal–metal bond is often lower."], "atoms": [{"line": "O 1s of atom 111", "is": "the most changed O within 4 Å", "neighbours_(and_how_many_O_each_metal_has)": "Zn at 1.91 Å (4 O), In at 2.08 Å (5 O), In at 2.15 Å (5 O)", "from_the_defect_Å": 2.53, "in_the_perfect_film": "Zn at 2.01 Å (4 O), In at 2.06 Å (5 O), In at 2.08 Å (5 O)", "moved_from_there_Å": 0.19, "initial-state_shift_in_r²SCAN_eV": -0.47, "of_which_the_change_from_the_perfect_film_eV": -0.8, "shift_with_the_hole_eV": {"r²SCAN": -0.65, "LAK": -0.65, "HSE06": -0.7}}, {"line": "In 3d of atom 39", "is": "the nearest metal to an H on metal", "neighbours": "O at 2.14, 2.15, 2.20, 2.20 and 2.31 Å; H at 1.89 Å; nearest metal Zn at 3.05 Å", "from_the_defect_Å": 1.89, "in_the_perfect_film": "O at 2.06, 2.08, 2.13, 2.15 and 2.24 Å; nearest metal Zn at 2.99 Å", "moved_from_there_Å": 0.2, "initial-state_shift_in_r²SCAN_eV": -0.29, "of_which_the_change_from_the_perfect_film_eV": -0.43, "shift_with_the_hole_eV": {"r²SCAN": -0.43, "LAK": -0.46, "HSE06": -0.47}}], "other_atoms_within_4_Å": {"columns": "the atom (and its neighbours), its distance from the defect in Å, its initial-state shift in r²SCAN, and the change in that from the perfect film, in eV", "rows": ["In 4 (5 O and 1 H, was 5 O) 2.20 0.35 -0.05", "O 150 (In3) 2.66 -0.16 -0.15", "Ga 46 (4 O) 2.77 0.22 -0.03", "O 141 (In2Ga) 2.79 0.41 -0.05", "O 101 (In2Zn2) 2.84 -0.30 -0.41", "Zn 69 (4 O) 2.86 0.00 -0.16", "O 97 (InGaZn2) 2.92 0.02 -0.29", "O 131 (In3Zn) 2.92 0.19 -0.17", "O 154 (InGaZn2) 2.94 0.73 0.01", "In 38 (4 O) 2.95 0.16 -0.05", "O 119 (In2Ga) 3.23 -0.30 -0.01", "Zn 62 (4 O) 3.42 0.00 -0.10", "O 112 (In2Ga) 3.59 -0.03 0.00", "O 137 (In3Zn) 3.60 -0.58 -0.25", "Zn 67 (4 O) 3.91 -0.05 -0.23", "O 152 (In3) 3.94 -0.74 -0.19", "O 143 (In3Ga) 3.98 0.05 -0.09"]}, "initial-state_shifts_in_r²SCAN_of_the_cell's_98_O": {"mean_change_from_the_perfect_film_of_the_12_within_4_Å_eV": -0.2, "greatest_eV": {"here": 0.73, "at_the_same_sites_in_the_perfect_film": 0.72}, "number_over_+0.8_eV": {"here": 0, "at_the_same_sites_in_the_perfect_film": 0}}, "rough_addition_to_the_shifts_beside_the_defect_if_it_were_alone,_with_no_background_or_free_carriers,_as_a_point_charge_in_the_film's_calculated_static_permittivity_eV": -0.18, "mean_seconds_for_one_hole_on_16_vCPUs,_with_the_last_two_starting_from_r²SCAN's_orbitals": {"the start in PBEsol": 224, "r²SCAN": 357, "LAK": 418, "HSE06": 2240}, "run_times": ["r²SCAN ground state, with core levels and field gradients, in VASP, 2 runs (168 to 169 atoms): 619 to 1,169 s each on 16 vCPUs (AMD EPYC).", "single points with a core hole in r²SCAN, then LAK, then HSE06, in VASP, 2 runs (169 atoms): 3,214 to 3,265 s each on 16 vCPUs (Intel Xeon).", "LAK ground state, with core levels and field gradients, in VASP (169 atoms): 648 s on 16 vCPUs (Intel Xeon).", "HSE06 ground state, with core levels and field gradients, in VASP (169 atoms): 2,552 s on 16 vCPUs (AMD EPYC)."]}